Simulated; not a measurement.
{"formula": "BaSc2O(BO3)2", "space_group": "R32", "property": "Bader charges", "method": {"name": "r²SCAN, with Bader's analysis of the density", "program": "our DFT code", "known_error": "In our tests on over 100 crystals, our DFT code's and VASP's mean charges of an element differed by 0.01 e in the median, and by about 0.3 e at most, in perchlorates, where our DFT code's match a calculation with all the electrons."}, "notes": ["Sites are numbered by element in the order of the structure's list, and are given only where an element's atoms differ by 0.05 e or more.", "A Bader charge is not an oxidation state: in a salt it's usually smaller, and in an alloy it also counts how the atoms share the space.", "Our own script averages the atoms' charges, and gives any maximum of the density on a bond between two like atoms of a non-metal or metalloid to those atoms.", "The remaining notes are on the crystal's structure and ground state.", "The gap in r²SCAN is typically 20 to 30% too narrow, by our tests."], "values": {"mean_charges_e": {"Ba": 1.68, "Sc": 2.08, "B": 2.42, "O": -1.52}, "charges_of_unlike_sites_e": {"O1": -1.33, "O2": -1.56}, "mean_basin_volumes_Å3": {"Ba": 25.3, "Sc": 10.5, "B": 1.7, "O": 19.5}}, "structure": {"cell": {"a": 5.264, "c": 26.595}, "sites": [["Ba", "3a", 0, 0, 0], ["Sc", "6c", 0, 0, 0.4289], ["B", "6c", 0, 0, 0.27], ["O", "3b", 0, 0, 0.5], ["O", "18f", 0.0475, 0.441, 0.9379]], "relaxed_in": "r²SCAN", "starting_structure": "a calculated one from the Open Quantum Materials Database"}, "ground_state": {"method": "r²SCAN", "program": "our DFT code", "energy_above_hull_meV_per_atom": 137, "magnetic_order": "none"}, "notes_on_the_results": {"notes": ["The basins leave out 12% of the cell, where the density is under 0.001 electrons per bohr³."]}, "run_times": {"this_property": ["Our DFT code, r²SCAN single point with Bader charges (12 atoms, 196 k-points): 15 s on 4 vCPUs (AMD EPYC)."]}}